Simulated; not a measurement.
{"formula": "V3NiRu4", "space_group": "I4/mmm", "property": "magnetocrystalline anisotropy and orbital moments", "method": {"name": "r²SCAN with spin–orbit coupling, in the projected form, by second variation, summed by tetrahedra", "program": "dft", "known_error": "On 20 ferromagnetic metals in our tests, given their measured structures and orders, it had the measured easy direction for 16 and the anisotropy constant within a factor of two for 10, but another order can reverse its sign. r²SCAN has no unique form for spins that can tilt. On 60 random magnets with small cells, in the DFT code but with smearing, older PAW data and coarser k-meshes, the spin–orbit part in its multicollinear form, which we trust less, differed from the projected form's by a median of 21%, and had the other sign for 6. In the projected form, second variation came within 10% of self-consistent runs for 56 of the 58 of those that had both."}, "notes": ["The anisotropy is for 0 K, and includes the dipolar energy. We haven't tested the orbital moments against measurements.", "An element's sites are numbered as they come in the structure.", "The remaining notes are on the crystal's structure and ground state.", "r²SCAN can give a metal moments that are too large, or that the real one lacks, and can choose the wrong order."], "values": {"anisotropy_constant_MJ_per_m3": -0.28, "anisotropy_energy_meV_per_magnetic_atom": -0.18, "easy_plane_at_right_angles_to": "c", "direction_is_clear_of_the_k_point_error": true, "spin_magnetisation_T": 0.07, "orbital_moments_μB": {"spins along c": {"V1": -0.008, "Ni": 0.056, "Ru": 0.005}, "spins along a": {"V1": -0.004, "Ni": 0.053, "Ru": 0.006}}}, "structure": {"cell": {"a": 4.214, "c": 11.769}, "sites": [["V", "2a", 0, 0, 0], ["V", "4e", 0, 0, 0.2608], ["Ni", "2b", 0, 0, 0.5], ["Ru", "8g", 0, 0.5, 0.1286]], "relaxed_in": "r²SCAN", "starting_structure": "a calculated one from the Alexandria database"}, "ground_state": {"method": "r²SCAN", "program": "dft", "energy_above_hull_meV_per_atom": 30, "magnetic_order": "ferromagnetic"}, "notes_on_the_results": {"notes": ["Spin–orbit coupling is added to the collinear state by second variation. In r²SCAN the spin moments within atomic spheres are V1 −0.22, V2 −0.12, Ni 0.57, Ru 0.14 μB.", "The spins lie in the plane at right angles to c. Along c they cost 0.184 meV per magnetic atom more, so K = −0.282 MJ/m³, to within about 0.021 from the k-points and how they are summed.", "In meV per magnetic atom, the energy along a less that along c is made of −0.157 from spin–orbit coupling in second variation with smearing, −0.027 from removing the smearing and +0.000 from the dipolar fields between the atoms (without a sample's shape). Half the change in each element's spin–orbit energy is V +0.008, Ni −0.112, Ru −0.055. That splits what two elements cause together equally between them, and would add up to the first part if second order were exact.", "Orbital moments are means over a site's atoms, projected on orthogonalised (Löwdin) atomic orbitals, in second variation, and positive where parallel to the atom's spin.", "The anisotropy field 2|K|/M would be 10.2 T, but no field, magnetic hardness or energy product is given as a value where μ₀M is under 0.2 T.", "The dipolar part is summed over the spin density of the run without spin–orbit coupling. It leaves out each atom's field on itself, taking an atom to be all the points that lie nearest to it.", "In its projected form, r²SCAN sees the spin density only along the direction that is being tested, so a tilt of the spins away from that direction has no exchange field.", "The finest k-mesh has 4,096 points. The directions' energies are summed on it by tetrahedra, which have no smearing but converge more slowly with the k-mesh. The density, the spin and orbital moments and the elements' shares have a Gaussian smearing of 0.1 eV. The PAW data and the cutoff, of 528 eV, are the defaults of the DFT code."]}, "run_times": {"this_property": ["r²SCAN single point (8 atoms, 512 k-points, spin-polarised): 28 s on 4 vCPUs (Intel Xeon).", "NumPy and SciPy, dipolar sum over the spin density: 4 s on 4 vCPUs (Intel Xeon).", "r²SCAN single point with force-theorem magnetic anisotropy, continued from the converged state, 2 runs (8 atoms, 512 k-points, spin-polarised): 51 s and 3.5 min (4,096-point k-mesh for the non-self-consistent bands) on 4 vCPUs (Intel Xeon).", "Together these used 19 vCPU-minutes."]}}